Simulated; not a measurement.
{"formula": "Ba2Ag7Zn", "space_group": "P-4m2", "property": "electric field gradients and quadrupole couplings", "method": {"name": "r²SCAN", "program": "dft", "known_error": "In our tests on 74 crystals, 83 quadrupole couplings of various elements lay typically 10% from the measured ones, and within 25% four times in five, though small ones can be far off."}, "notes": ["The gradients are for atoms at rest. Vzz is the tensor's principal value of largest size. A coupling is the size of eQVzz/h, for the isotope's tabulated quadrupole moment Q (Stone, IAEA, INDC(NDS)-0833, 2021). A site's number counts its element's sites in the structure's order."], "caution": "Some of these results are doubtful; see the notes after them.", "values": {"sites": {"Ba": {"Vzz_1e21_V_per_m2": -0.32, "asymmetry": 0.14, "isotope": "137Ba", "quadrupole_coupling_size_MHz": 1.85, "highest_NQR_line_MHz": 0.927}, "Ag1": {"Vzz_1e21_V_per_m2": 5.57, "asymmetry": 0.0}, "Ag2": {"Vzz_1e21_V_per_m2": 5.87, "asymmetry": 0.0}, "Ag3": {"Vzz_1e21_V_per_m2": 6.03, "asymmetry": 0.0}, "Ag4": {"Vzz_1e21_V_per_m2": -4.86, "asymmetry": 0.61}, "Ag5": {"Vzz_1e21_V_per_m2": -5.57, "asymmetry": 0.05}, "Zn": {"Vzz_1e21_V_per_m2": 3.11, "asymmetry": 0.0, "Vzz_axis": "along c", "isotope": "67Zn", "quadrupole_coupling_size_MHz": 9.17, "highest_NQR_line_MHz": 2.75}}}, "structure": {"cell": {"a": 4.773, "c": 10.851}, "sites": [["Ba", "2g", 0, 0.5, 0.2494], ["Ag", "1a", 0, 0, 0], ["Ag", "1b", 0.5, 0.5, 0], ["Ag", "1c", 0.5, 0.5, 0.5], ["Ag", "2g", 0, 0.5, 0.6175], ["Ag", "2g", 0, 0.5, 0.8691], ["Zn", "1d", 0, 0, 0.5]], "relaxed_in": "r²SCAN", "starting_structure": "a calculated one from the Alexandria database"}, "ground_state": {"method": "r²SCAN", "program": "dft", "energy_above_hull_meV_per_atom": 51, "magnetic_order": "none"}, "notes_on_the_results": {"notes": ["At Ba, Ag1, Ag2, Ag3, Ag4 and Ag5, a coarser mesh of k-points may change the gradient by up to a quarter, or by 0.04 × 10²¹ V/m² where it is small."]}, "run_times": {"this_property": ["r²SCAN single point with electric field gradients, 2 runs (10 atoms): 29 s (768 k-points) and 53 s (1,620 k-points) on 16 vCPUs (Intel Xeon)."]}}